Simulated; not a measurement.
{"material": "amorphous Mg₁O₀.₈₆N₀.₁ on monolayer WS₂", "family": "amorphous insulators on monolayer channels", "design": {"channel": "WS2", "host": "Mg", "guest": null, "share": 0.2, "nitrogen": 0.1}, "what": "one periodic stack of amorphous Mg₁O₀.₈₆N₀.₁ and monolayer WS₂, with two interfaces", "formula": "Mg76W12H8N8O68S24", "method": "A stack is periodic, with one perfect trigonal prismatic sheet of 12 formula units between the two faces of a film of the insulator. The film was melted and quenched alone by the learned potential PET-MAD, with every mass set to 25 u, and four hydrogens on each face, which extra anions balance (two H₂O in an oxide). Restraints kept it within 21 Å, the anions apart, and each hydrogen on an anion near its face. That potential, with D3's dispersion, laid the sheet on the film and set the stack's height. Then r²SCAN+rVV10 relaxed its atoms for up to about eight steps at Γ, and r²SCAN at one other k-point lined up the sheet and the film's middle by the potentials at their atoms. The insulator's edges are medians over 6 cells of the glass alone, which PET-MAD quenched and r²SCAN relaxed. They are from PBE0 with 1/ε∞ of exact exchange, in one snapshot of PET-MAD's zero-point and 300 K vibrations. The sheet is cut from the 2H crystal, as r²SCAN+rVV10 relaxes that. Its edges are the free sheet's in HSE06, each moved as spin–orbit coupling moves r²SCAN's. The code is our DFT code, but for the crystal, the spin–orbit shifts and the glass's ε∞, which are VASP's.", "check_against_measurements": {"summary": "This method failed its check, against 20 barriers for holes by photoemission on MoS₂ and WS₂ of one or more layers. A change of insulator was 1.31 eV off (root mean square), where 0.5 was allowed and predicting no change gives 1.28. The values were 1.0 eV off, and the worst, one each of TiO₂ and ZnO, 2.5 eV. Three changes of channel on silica were 0.95 eV off, against 0.57. Six conduction edges by internal photoemission were from 0.4 eV too low to 1.4 eV too high. These figures are from before hydrogen was tethered to the anions in the melt. The channel's gap, which the barrier for electrons subtracts, is unchecked, as are the density, the permittivity and the bonds.", "properties": {}}, "caveats": ["The barriers rest on the dipoles of the film's faces, which the potential and the assumed amount of hydrogen set, and the standard errors leave that out. The potential feels no long-range field, and nothing keeps a film unpolarised. So a stack's barriers are for the film's middle, between faces whose own can differ by 2 eV. An insulator that is grown on a sheet may meet it quite differently, and its screening of the sheet's gap isn't included.", "A stack has a gap if r²SCAN gives it over 0.3 eV at its one k-point. The others are averaged in, and the mean is unsound if they are the majority.", "By our own rule, a cell is partly crystallised if its cations' strongest Bragg peak is over half a perfect crystal's. Glassy ones have 0.15 to 0.4 of it, and some lie between.", "The hybrid's gaps of these glasses can miss those of real films by about 2 eV either way. Silica's is 9.9 eV against a measured 8.9 (Afanas'ev and Stesmans, 2000).", "The quick quench leaves defects in some films, such as molecules of water, or silicon with under four anions."], "this_stack": {"electron_barrier_ev": 2.275, "hole_barrier_ev": -0.18, "r2scan_gap_at_one_k_point_ev": 0.147}, "mean_of_all_stacks": {"electron_barrier_ev": 2.098, "hole_barrier_ev": -0.003, "percent_with_a_gap": 56.25}, "partly_crystallised": false, "strongest_bragg_peak_of_the_cations": 0.223, "closest_pair_across_without_hydrogen": {"atoms": "S–O", "angstrom": 2.82}, "hydrogens_on_no_anion": 0, "oxygens_with_two_or_more_hydrogens": 0, "quench_ps": 15.9, "structure_from_learned_potential": {"lattice_angstrom": [[10.97, 0.0, 0.0], [-5.485, 9.5, 0.0], [0.0, 0.0, 26.292]], "sites_fractional": [["W", 0.1801, 0.6719, 0.0522], ["S", 0.8479, 0.3405, 0.992], ["S", 0.8468, 0.3382, 0.1114], ["W", 0.348, 0.0049, 0.0513], ["S", 0.0136, 0.6717, 0.9927], ["S", 0.0135, 0.672, 0.1118], ["W", 0.1802, 0.172, 0.0517], ["S", 0.8479, 0.8366, 0.993], ["S", 0.847, 0.8395, 0.1111], ["W", 0.3468, 0.5059, 0.0522], ["S", 0.0143, 0.1725, 0.9919], ["S", 0.0131, 0.1717, 0.1108], ["W", 0.5114, 0.8369, 0.0511], ["S", 0.1807, 0.5057, 0.9926], ["S", 0.18, 0.5055, 0.1117], ["W", 0.5133, 0.3384, 0.0522], ["S", 0.1797, 0.0049, 0.9922], ["S", 0.1821, 0.0053, 0.1104], ["W", 0.6798, 0.6719, 0.0521], ["S", 0.3469, 0.3388, 0.993], ["S", 0.3462, 0.3384, 0.1116], ["W", 0.8493, 0.0055, 0.0511], ["S", 0.5138, 0.6713, 0.9922], ["S", 0.5139, 0.6739, 0.1114], ["W", 0.681, 0.1756, 0.0514], ["S", 0.3459, 0.8377, 0.9918], ["S", 0.348, 0.8393, 0.111], ["W", 0.8474, 0.5053, 0.0523], ["S", 0.5137, 0.1733, 0.9921], ["S", 0.5139, 0.1715, 0.1113], ["W", 0.014, 0.8377, 0.0521], ["S", 0.6803, 0.5053, 0.9928], ["S", 0.6798, 0.5055, 0.1116], ["W", 0.0137, 0.3393, 0.0517], ["S", 0.6796, 0.0073, 0.9933], ["S", 0.6817, 0.0062, 0.108], ["O", 0.9256, 0.2092, 0.5105], ["Mg", 0.747, 0.4765, 0.5628], ["Mg", 0.5325, 0.9217, 0.4152], ["Mg", 0.2915, 0.1165, 0.5239], ["O", 0.6695, 0.5692, 0.6086], ["N", 0.1853, 0.0866, 0.6612], ["O", 0.4116, 0.7557, 0.8431], ["O", 0.205, 0.7089, 0.4686], ["O", 0.4812, 0.8079, 0.5021], ["O", 0.6193, 0.6278, 0.8114], ["O", 0.49, 0.423, 0.8788], ["O", 0.0502, 0.4906, 0.5524], ["Mg", 0.1878, 0.2556, 0.3172], ["Mg", 0.5565, 0.1595, 0.537], ["O", 0.746, 0.8657, 0.3085], ["Mg", 0.4899, 0.2197, 0.77], ["Mg", 0.1381, 0.0783, 0.8017], ["N", 0.72, 0.0989, 0.4169], ["Mg", 0.1624, 0.9204, 0.2425], ["O", 0.1208, 0.5184, 0.6706], ["Mg", 0.7936, 0.0586, 0.3444], ["Mg", 0.4838, 0.8197, 0.6368], ["O", 0.327, 0.2373, 0.7847], ["Mg", 0.5506, 0.7051, 0.7537], ["Mg", 0.0454, 0.1659, 0.5537], ["O", 0.3458, 0.5238, 0.7668], ["Mg", 0.1707, 0.4385, 0.6009], ["O", 0.7747, 0.8684, 0.4942], ["O", 0.0195, 0.8062, 0.4192], ["N", 0.7994, 0.2249, 0.7162], ["O", 0.0532, 0.4792, 0.7858], ["O", 0.6698, 0.6614, 0.7087], ["Mg", 0.812, 0.4137, 0.29], ["O", 0.981, 0.1382, 0.3059], ["Mg", 0.5552, 0.1033, 0.2533], ["O", 0.6239, 0.993, 0.2183], ["Mg", 0.5961, 0.7777, 0.8496], ["O", 0.6794, 0.5865, 0.4165], ["N", 0.2126, 0.4294, 0.4432], ["Mg", 0.8672, 0.966, 0.7483], ["Mg", 0.2592, 0.2496, 0.7177], ["O", 0.3305, 0.6466, 0.6039], ["O", 0.6731, 0.3692, 0.7978], ["O", 0.5967, 0.0184, 0.3154], ["Mg", 0.1879, 0.7919, 0.407], ["Mg", 0.3125, 0.2579, 0.6171], ["Mg", 0.9867, 0.3099, 0.287], ["Mg", 0.8381, 0.0615, 0.8542], ["Mg", 0.0544, 0.7767, 0.8142], ["Mg", 0.7389, 0.3741, 0.7262], ["Mg", 0.7566, 0.2903, 0.4464], ["Mg", 0.7471, 0.7849, 0.6492], ["Mg", 0.8598, 0.0741, 0.4546], ["Mg", 0.3074, 0.9909, 0.6314], ["Mg", 0.6816, 0.0963, 0.7765], ["O", 0.8344, 0.2213, 0.8266], ["Mg", 0.5747, 0.4106, 0.4623], ["O", 0.2385, 0.326, 0.5618], ["O", 0.9806, 0.4573, 0.2517], ["O", 0.3507, 0.9957, 0.2679], ["Mg", 0.1725, 0.68, 0.6188], ["Mg", 0.9714, 0.281, 0.7677], ["Mg", 0.2528, 0.6103, 0.8047], ["O", 0.4022, 0.0437, 0.491], ["O", 0.5332, 0.5677, 0.5103], ["O", 0.5463, 0.3156, 0.6989], ["Mg", 0.8346, 0.587, 0.6511], ["Mg", 0.3593, 0.8966, 0.8274], ["O", 0.9878, 0.2425, 0.6175], ["Mg", 0.585, 0.859, 0.2732], ["O", 0.0325, 0.0994, 0.8566], ["Mg", 0.6551, 0.7012, 0.3525], ["O", 0.2116, 0.8417, 0.5736], ["Mg", 0.3785, 0.5826, 0.3369], ["O", 0.7117, 0.9289, 0.7932], ["Mg", 0.9303, 0.9589, 0.2752], ["Mg", 0.0063, 0.7044, 0.3108], ["O", 0.1974, 0.8104, 0.6782], ["Mg", 0.9669, 0.8967, 0.4739], ["Mg", 0.8717, 0.423, 0.8221], ["Mg", 0.0538, 0.4025, 0.4859], ["O", 0.6323, 0.8051, 0.5926], ["Mg", 0.861, 0.2862, 0.568], ["O", 0.1372, 0.6619, 0.3487], ["O", 0.8149, 0.9711, 0.6769], ["O", 0.676, 0.1006, 0.5748], ["O", 0.8857, 0.5753, 0.7209], ["Mg", 0.5062, 0.4065, 0.2601], ["O", 0.3846, 0.7203, 0.2852], ["O", 0.3734, 0.9497, 0.3882], ["O", 0.4782, 0.0354, 0.7763], ["O", 0.013, 0.0598, 0.4272], ["Mg", 0.6185, 0.4367, 0.3534], ["Mg", 0.0685, 0.8858, 0.6926], ["Mg", 0.4171, 0.4348, 0.8118], ["Mg", 0.931, 0.3607, 0.6636], ["N", 0.5001, 0.7237, 0.3953], ["Mg", 0.0362, 0.8492, 0.5757], ["O", 0.2065, 0.9487, 0.8486], ["Mg", 0.2006, 0.2402, 0.4239], ["O", 0.3653, 0.2661, 0.4708], ["O", 0.3423, 0.4076, 0.6658], ["Mg", 0.5849, 0.2252, 0.641], ["Mg", 0.3293, 0.8533, 0.5146], ["O", 0.2107, 0.7636, 0.7793], ["O", 0.0501, 0.1611, 0.7445], ["Mg", 0.0517, 0.4595, 0.3782], ["Mg", 0.3972, 0.1306, 0.4209], ["O", 0.306, 0.2629, 0.2563], ["Mg", 0.3084, 0.5528, 0.6952], ["Mg", 0.0244, 0.6205, 0.5041], ["N", 0.2685, 0.1684, 0.3664], ["O", 0.4263, 0.1774, 0.5876], ["O", 0.8234, 0.5662, 0.3344], ["Mg", 0.7216, 0.0787, 0.6574], ["N", 0.5917, 0.2919, 0.289], ["O", 0.4967, 0.0054, 0.6571], ["Mg", 0.6791, 0.5099, 0.8504], ["Mg", 0.6533, 0.1893, 0.3561], ["O", 0.9835, 0.872, 0.7645], ["Mg", 0.7943, 0.6578, 0.7655], ["Mg", 0.3358, 0.4106, 0.4991], ["Mg", 0.0802, 0.9817, 0.3732], ["O", 0.0836, 0.0137, 0.5332], ["Mg", 0.1761, 0.598, 0.277], ["Mg", 0.463, 0.6675, 0.5535], ["Mg", 0.3736, 0.8851, 0.7225], ["O", 0.5221, 0.5266, 0.3158], ["O", 0.6812, 0.3449, 0.507], ["Mg", 0.3782, 0.8786, 0.3198], ["Mg", 0.3323, 0.6423, 0.4447], ["Mg", 0.6678, 0.9434, 0.536], ["Mg", 0.0114, 0.1181, 0.667], ["O", 0.8817, 0.6124, 0.8349], ["O", 0.1016, 0.722, 0.2423], ["Mg", 0.548, 0.486, 0.6713], ["O", 0.9288, 0.7899, 0.6376], ["O", 0.4457, 0.7552, 0.7058], ["N", 0.7925, 0.3892, 0.6214], ["Mg", 0.7227, 0.7048, 0.5486], ["O", 0.1781, 0.4331, 0.3203], ["O", 0.0494, 0.8951, 0.3065], ["O", 0.0545, 0.0043, 0.2154], ["O", 0.8924, 0.6828, 0.5305], ["Mg", 0.0823, 0.62, 0.7283], ["O", 0.8626, 0.3087, 0.3412], ["Mg", 0.3724, 0.1528, 0.3075], ["Mg", 0.6145, 0.7088, 0.4534], ["Mg", 0.8705, 0.6073, 0.4079], ["O", 0.9387, 0.4768, 0.4425], ["O", 0.734, 0.9007, 0.8964], ["O", 0.598, 0.294, 0.4052], ["H", 0.0406, 0.6379, 0.2226], ["H", 0.627, 0.9799, 0.1823], ["H", 0.0349, 0.0168, 0.181], ["H", 0.2458, 0.208, 0.2286], ["H", 0.7239, 0.8987, 0.9324], ["H", 0.1975, 0.9681, 0.8837], ["H", 0.4448, 0.358, 0.9061], ["H", 0.0528, 0.0849, 0.8909]]}, "structure_after_r2scan": {"lattice_angstrom": [[10.97, 0.0, 0.0], [-5.485, 9.5, 0.0], [0.0, 0.0, 26.292]], "sites_fractional": [["W", 0.2148, 0.6926, 0.0486], ["S", 0.8815, 0.3601, 0.9887], ["S", 0.8813, 0.3598, 0.1087], ["W", 0.382, 0.0256, 0.0486], ["S", 0.0483, 0.6924, 0.989], ["S", 0.0484, 0.6916, 0.1088], ["W", 0.2146, 0.1923, 0.0494], ["S", 0.8837, 0.8584, 0.9902], ["S", 0.8795, 0.8573, 0.1078], ["W", 0.3808, 0.5258, 0.0488], ["S", 0.0488, 0.1931, 0.9892], ["S", 0.047, 0.1927, 0.1084], ["W", 0.5477, 0.859, 0.0478], ["S", 0.2144, 0.5257, 0.9889], ["S", 0.2142, 0.526, 0.1085], ["W", 0.5472, 0.3588, 0.0489], ["S", 0.2146, 0.0259, 0.9894], ["S", 0.2163, 0.0252, 0.1087], ["W", 0.713, 0.6913, 0.0483], ["S", 0.3798, 0.3582, 0.9898], ["S", 0.3814, 0.3597, 0.109], ["W", 0.8816, 0.0259, 0.0482], ["S", 0.5467, 0.6914, 0.9884], ["S", 0.5478, 0.6932, 0.1081], ["W", 0.7151, 0.1942, 0.0486], ["S", 0.3809, 0.8591, 0.9884], ["S", 0.3822, 0.859, 0.1082], ["W", 0.8815, 0.526, 0.0488], ["S", 0.5478, 0.193, 0.9889], ["S", 0.548, 0.1923, 0.1086], ["W", 0.049, 0.8582, 0.0493], ["S", 0.7138, 0.5247, 0.9888], ["S", 0.7142, 0.5259, 0.1083], ["W", 0.0474, 0.3597, 0.0487], ["S", 0.7153, 0.0283, 0.989], ["S", 0.7154, 0.0261, 0.1067], ["O", 0.9145, 0.2065, 0.5127], ["Mg", 0.7425, 0.464, 0.5631], ["Mg", 0.5279, 0.9279, 0.3968], ["Mg", 0.2752, 0.1113, 0.5225], ["O", 0.6633, 0.5557, 0.6083], ["N", 0.1714, 0.0766, 0.6631], ["O", 0.4078, 0.7512, 0.8477], ["O", 0.1959, 0.7165, 0.4659], ["O", 0.4519, 0.772, 0.5087], ["O", 0.6173, 0.627, 0.8122], ["O", 0.4832, 0.4089, 0.8768], ["O", 0.0656, 0.5091, 0.5541], ["Mg", 0.1832, 0.2609, 0.3149], ["Mg", 0.5344, 0.1521, 0.5333], ["O", 0.7397, 0.8705, 0.309], ["Mg", 0.4819, 0.21, 0.7691], ["Mg", 0.1368, 0.0731, 0.8035], ["N", 0.7108, 0.1014, 0.415], ["Mg", 0.1477, 0.9176, 0.2405], ["O", 0.1075, 0.5005, 0.6722], ["Mg", 0.7987, 0.0768, 0.3441], ["Mg", 0.4843, 0.8281, 0.6335], ["O", 0.3234, 0.2342, 0.785], ["Mg", 0.5427, 0.6855, 0.7512], ["Mg", 0.0332, 0.1585, 0.554], ["O", 0.3448, 0.5263, 0.7649], ["Mg", 0.152, 0.4262, 0.6026], ["O", 0.7596, 0.8618, 0.4932], ["O", 0.0067, 0.8073, 0.4157], ["N", 0.7983, 0.2204, 0.7281], ["O", 0.0545, 0.478, 0.7898], ["O", 0.6619, 0.6413, 0.7091], ["Mg", 0.8033, 0.4134, 0.2895], ["O", 0.9779, 0.1428, 0.3019], ["Mg", 0.546, 0.1028, 0.2544], ["O", 0.6271, 0.0023, 0.2195], ["Mg", 0.5975, 0.7829, 0.8488], ["O", 0.6685, 0.5876, 0.4159], ["N", 0.1966, 0.4303, 0.4423], ["Mg", 0.8665, 0.9657, 0.7566], ["Mg", 0.2468, 0.2418, 0.7181], ["O", 0.3278, 0.6362, 0.6136], ["O", 0.6687, 0.3437, 0.803], ["O", 0.5785, 0.0119, 0.3174], ["Mg", 0.1815, 0.8015, 0.4056], ["Mg", 0.2974, 0.2472, 0.6174], ["Mg", 0.9818, 0.3137, 0.2844], ["Mg", 0.8451, 0.0615, 0.8627], ["Mg", 0.0517, 0.7691, 0.8149], ["Mg", 0.736, 0.367, 0.7296], ["Mg", 0.7433, 0.2887, 0.4473], ["Mg", 0.7371, 0.7734, 0.6514], ["Mg", 0.8425, 0.0701, 0.4564], ["Mg", 0.2959, 0.9838, 0.6321], ["Mg", 0.6854, 0.1275, 0.7956], ["O", 0.8501, 0.232, 0.8411], ["Mg", 0.561, 0.4108, 0.4635], ["O", 0.2269, 0.3216, 0.5621], ["O", 0.9698, 0.4563, 0.2477], ["O", 0.3389, 0.997, 0.2629], ["Mg", 0.1621, 0.6672, 0.6166], ["Mg", 0.9742, 0.2786, 0.7742], ["Mg", 0.2529, 0.6084, 0.806], ["O", 0.38, 0.0358, 0.488], ["O", 0.5226, 0.5549, 0.5103], ["O", 0.5461, 0.3046, 0.7006], ["Mg", 0.8281, 0.574, 0.652], ["Mg", 0.3558, 0.8909, 0.8292], ["O", 0.976, 0.2257, 0.6186], ["Mg", 0.5769, 0.8618, 0.2746], ["O", 0.0368, 0.0908, 0.8622], ["Mg", 0.6478, 0.7054, 0.3536], ["O", 0.2042, 0.8366, 0.5746], ["Mg", 0.3713, 0.5865, 0.3354], ["O", 0.7191, 0.9506, 0.8019], ["Mg", 0.9206, 0.9608, 0.2737], ["Mg", 0.9967, 0.7086, 0.3128], ["O", 0.1892, 0.7978, 0.6791], ["Mg", 0.9532, 0.8942, 0.4725], ["Mg", 0.8786, 0.4251, 0.827], ["Mg", 0.0406, 0.3996, 0.4894], ["O", 0.6263, 0.7922, 0.5935], ["Mg", 0.8236, 0.2397, 0.573], ["O", 0.1356, 0.6701, 0.3467], ["O", 0.7994, 0.9525, 0.6869], ["O", 0.635, 0.0722, 0.5658], ["O", 0.8808, 0.5677, 0.7229], ["Mg", 0.4989, 0.4048, 0.2612], ["O", 0.3751, 0.721, 0.2819], ["O", 0.3604, 0.9586, 0.3813], ["O", 0.4782, 0.0303, 0.7795], ["O", 0.9976, 0.0597, 0.4267], ["Mg", 0.6098, 0.4396, 0.3543], ["Mg", 0.06, 0.8751, 0.6934], ["Mg", 0.4115, 0.4322, 0.8102], ["Mg", 0.9153, 0.334, 0.6666], ["N", 0.4884, 0.7239, 0.3946], ["Mg", 0.026, 0.8414, 0.5759], ["O", 0.2036, 0.9432, 0.8494], ["Mg", 0.1853, 0.2407, 0.4226], ["O", 0.3484, 0.2625, 0.4699], ["O", 0.3395, 0.399, 0.6671], ["Mg", 0.5793, 0.2103, 0.6402], ["Mg", 0.322, 0.8501, 0.5146], ["O", 0.2107, 0.7598, 0.78], ["O", 0.0459, 0.1543, 0.7498], ["Mg", 0.0537, 0.4626, 0.3812], ["Mg", 0.3844, 0.1329, 0.4195], ["O", 0.3002, 0.2661, 0.2542], ["Mg", 0.3112, 0.5573, 0.6891], ["Mg", 0.0225, 0.6233, 0.5043], ["N", 0.2567, 0.1724, 0.365], ["O", 0.411, 0.1674, 0.5879], ["O", 0.8167, 0.5627, 0.3353], ["Mg", 0.6723, 0.0289, 0.6979], ["N", 0.582, 0.2897, 0.2897], ["O", 0.4889, 0.0034, 0.6625], ["Mg", 0.673, 0.4987, 0.8481], ["Mg", 0.6436, 0.1944, 0.355], ["O", 0.9775, 0.8643, 0.7673], ["Mg", 0.7959, 0.6588, 0.7649], ["Mg", 0.3197, 0.4065, 0.4982], ["Mg", 0.0672, 0.9857, 0.3716], ["O", 0.0686, 0.0059, 0.5335], ["Mg", 0.1656, 0.5977, 0.2763], ["Mg", 0.4496, 0.6408, 0.5605], ["Mg", 0.3647, 0.8776, 0.7241], ["O", 0.5168, 0.5314, 0.3146], ["O", 0.663, 0.339, 0.5066], ["Mg", 0.3489, 0.8695, 0.3148], ["Mg", 0.3233, 0.6471, 0.4469], ["Mg", 0.6401, 0.9172, 0.5348], ["Mg", 0.9921, 0.0995, 0.6689], ["O", 0.8761, 0.6067, 0.8362], ["O", 0.0858, 0.7195, 0.2421], ["Mg", 0.5425, 0.4684, 0.6702], ["O", 0.9199, 0.7793, 0.6389], ["O", 0.4663, 0.7713, 0.7059], ["N", 0.7847, 0.3709, 0.622], ["Mg", 0.7137, 0.6931, 0.5483], ["O", 0.1703, 0.4371, 0.3182], ["O", 0.0404, 0.8987, 0.3046], ["O", 0.0375, 0.9956, 0.2112], ["O", 0.8852, 0.6774, 0.5302], ["Mg", 0.0773, 0.6092, 0.7284], ["O", 0.8526, 0.3013, 0.3377], ["Mg", 0.3598, 0.1465, 0.3082], ["Mg", 0.5965, 0.7034, 0.4545], ["Mg", 0.8592, 0.6054, 0.4095], ["O", 0.9277, 0.4749, 0.4438], ["O", 0.7318, 0.8867, 0.9022], ["O", 0.5875, 0.2956, 0.4052], ["H", 0.0232, 0.6274, 0.2265], ["H", 0.6472, 0.9985, 0.1844], ["H", 0.0258, 0.0278, 0.1788], ["H", 0.2422, 0.2112, 0.2261], ["H", 0.7877, 0.8496, 0.9161], ["H", 0.1896, 0.9639, 0.8838], ["H", 0.4384, 0.317, 0.8919], ["H", 0.0864, 0.1213, 0.894]]}, "definitions": "The barrier for holes is the channel's valence edge less the insulator's, and that for electrons is the insulator's conduction edge less the channel's. By our own rule, the glass's valence edge passes over one filled level for every 20 anions, which in oxides usually puts it 0.2 to 0.7 eV under the highest, and with nitrogen can put it further. Its conduction edge passes over up to as many empty levels that are spread over fewer than ten atoms.", "run_times": ["r²SCAN and HSE06 on the channel in our DFT code, 2 runs (3 to 12 atoms): 22 to 28 s each on 16 vCPUs (AMD EPYC, Intel Xeon).", "melt, quench and vibrations of the glass with PET-MAD, 6 runs (133 atoms): 2,557 to 3,021 s each on 4 vCPUs (AMD EPYC).", "r²SCAN relaxation of the glass in our DFT code, 6 runs (133 atoms): 213 to 528 s each on 16 vCPUs (AMD EPYC).", "levels of the glass in our DFT code, once with HSE06 and twice with dielectric-dependent PBE0, 6 runs (133 atoms): 305 to 602 s each on 16 vCPUs (AMD EPYC).", "melt and quench of the film with PET-MAD, 16 runs (160 atoms): 2,472 to 3,070 s each on 4 vCPUs (AMD EPYC).", "relaxation of the sheet on the film with PET-MAD and D3, 16 runs (196 atoms): 416 to 879 s each on 4 vCPUs (AMD EPYC).", "r²SCAN+rVV10 relaxation of the stack in our DFT code, 16 runs (196 atoms): 78 to 167 s each on 16 vCPUs (AMD EPYC, Intel Xeon)."]}